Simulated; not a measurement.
{"formula": "HfZrO4", "space_group": "Cmmm", "property": "point defect", "of": {"defect": "Cr on Zr's site"}, "method": {"name": "HSE06 supercell at one k-point, with the atoms relaxed from where r²SCAN left them after a search in PBEsol, and corrected for its size, with r²SCAN's changes of energy in a larger supercell of 144 atoms", "program": "VASP 6.6.1, with our DFT code for the band gap and the permittivities, and pydefect 0.10.1 for the correction", "known_error": "Twelve levels of V to Ni in five semiconductors, none an oxide or halide, lay 0.2 eV too near the valence band on average and up to 0.75; those tests had no larger supercell and no relaxation in the hybrid. This method failed a later check on 3d metals on a host atom's site, though it would have passed without the cases in Ge. It missed 10 of 29 measured levels, and we allowed at most a fifth. With each missed one put at a band edge, it was off by 22% of the gap on average, and a guess of mid-gap by 22%. That leaves out 16 more, which it hadn't settled or hadn't been run for. Of the 14 in hosts other than Ge it missed 1, and was off by 9%, against that guess's 22%."}, "notes": ["Charges from +2 to −2 were calculated, in a supercell of 72 atoms whose images lie 9.7 Å apart. There, at one mean-value k-point, away from Γ, VASP relaxed 34 defect structures with PBEsol, and then, with r²SCAN, the best at each charge that the defect held. A relaxation stops, often at its first step in the second functional, once it is predicted to gain under 4 meV more in the first or 8 meV in the second, and that gain is counted. One that runs out of steps may have up to 50 meV left. The size correction (after Kumagai and Oba) uses a static permittivity of 27 to 32 by axis.", "Only the nearest neighbours are listed, so longer bonds may be left out.", "The remaining notes are on the crystal's structure and ground state.", "The gap in r²SCAN is typically 20 to 30% too narrow, by our tests."], "caution": "Some of these results are doubtful; see the notes after them.", "values": {"host_band_gap_eV": 5.31, "stable_charges": [2, 1, 0, -1, -2], "transition_levels": [{"charges": "+2/+1", "above_valence_band_eV": 0.18, "below_conduction_band_eV": 5.13}, {"charges": "+1/0", "above_valence_band_eV": 0.66, "below_conduction_band_eV": 4.65}, {"charges": "0/-1", "above_valence_band_eV": 1.2, "below_conduction_band_eV": 4.11}, {"charges": "-1/-2", "above_valence_band_eV": 4.51, "below_conduction_band_eV": 0.8}], "capture_of_a_carrier": {"charge_before": 0, "captures": "electron", "zero_phonon_line_eV": 4.11, "relaxation_energy_eV": 1.08, "mean_phonon_energy_meV": 79, "huang_rhys_factor": 13.7, "classical_barrier_to_nonradiative_capture_eV": 2.11, "emission_peak_if_radiative_eV": 3.02, "emission_width_at_300_K_eV": 0.72}}, "structure": {"cell": {"a": 6.856, "b": 6.871, "c": 3.238}, "sites": [["Hf", "2a", 0, 0, 0], ["Zr", "2c", 0.5, 0, 0.5], ["O", "4g", 0.3043, 0, 0], ["O", "4j", 0, 0.1935, 0.5]], "relaxed_in": "r²SCAN", "starting_structure": "a calculated one from the Materials Project"}, "ground_state": {"method": "r²SCAN", "program": "our DFT code", "energy_above_hull_meV_per_atom": 52, "magnetic_order": "none"}, "notes_on_the_results": {"notes": ["VASP then relaxed the perfect cell and five of the defect's structures in HSE06, on the same lattice. The perfect cell's atoms moved by up to 0.01 Å, which gained 0.01 eV, and the defect's structures were given the same moves beforehand. The valence-band top is the perfect cell's highest level, moved by r²SCAN's step from its k-point to the true top. The gap of 5.31 eV is HSE06's by our DFT code on r²SCAN's structure, plus the 0.01 eV by which relaxing widened it at the cell's k-point. These values leave out spin–orbit coupling, which hardly changes the ground state's gap.", "With r²SCAN, VASP also relaxed the states that are stable or nearly so in a larger supercell, of 144 atoms whose images lie 13.7 Å apart, and corrected them likewise. That changed their energies by +0.06 eV at +2, −0.04 eV at +1, −0.05 eV at 0, −0.05 eV at −1 and +0.05 eV at −2. HSE06 wasn't run in that cell, and its energies at those charges are given the same changes.", "As the Fermi level rises through the gap, the defect's charge goes from +2 to +1, then 0, then −1, then −2. (+2/+1) lies 0.18 eV above the valence-band top and 5.13 eV below the conduction-band bottom. (+1/0) lies 0.66 eV above the valence-band top and 4.65 eV below the conduction-band bottom. (0/−1) lies 1.20 eV above the valence-band top and 4.11 eV below the conduction-band bottom. (−1/−2) lies 4.51 eV above the valence-band top and 0.80 eV below the conduction-band bottom.", "Counting from the valence-band top, the study from r²SCAN's energies, in HSE06's gap of 5.30 eV on r²SCAN's structure, has (+2/+1) at 0.81 eV; (+1/0) at 1.11 eV; (0/−1) at 1.64 eV; (−1/−2) at 4.70 eV.", "At a charge of +2, it has 5 O at 1.68 to 1.84 Å, where Zr had 6 O at 2.10 Å (of which 1 O is now 2.40 Å away), and lies 0.3 Å off the site. At a charge of +1, with one unpaired electron and 82% of the atoms' spin on one Cr, it has 6 O at 1.67 to 2.28 Å, where Zr had 6 O at 2.10 Å. At a charge of 0, with two unpaired electrons and 92% of the atoms' spin on one Cr, it has 6 O at 1.93 to 2.00 Å, where Zr had 6 O at 2.10 Å. At a charge of −1, with three unpaired electrons and 98% of the atoms' spin on one Cr, it has 6 O at 2.04 to 2.07 Å, where Zr had 6 O at 2.10 Å. At a charge of −2, with four unpaired electrons and 96% of the atoms' spin on one Cr, it has 6 O at 2.14 to 2.23 Å, where Zr had 6 O at 2.10 Å.", "The defect's own relaxation in HSE06 gained 0.07 eV at +2, 0.05 eV at +1, 0.01 eV at 0, 0.02 eV at −1 and 0.10 eV at −2.", "At a charge of 0 the defect can capture an electron from the conduction-band bottom, which frees 4.11 eV. The atoms then move, by 1.2 amu^½ Å in mass-weighted distance, and give 1.08 eV to phonons, so the emission peaks at 3.02 eV. Of that relaxation, 0.40 eV is the correction for the cell's size, mostly for the ions' polarisation beyond it. The motion and its forces are only those within the cell. By the forces that set off that motion, the phonons' mean energy is 79 meV, and so the Huang–Rhys factor is 14. That makes the band 0.69 eV wide at half its height in the cold, and 0.72 eV at 300 K. The two states' parabolas cross 2.1 eV up, which is the classical barrier to capture without light. Any error in HSE06's gap passes into these energies. Stiff modes rule the phonons' mean energy, so the Huang–Rhys factor is a lower bound. This isn't the light of a transition within Cr's own d or f shells, which wasn't calculated. In our one test, HSE06 put the emission of C in GaN 0.6 eV too low.", "At a charge of 0 and −2 at least one starting structure didn't settle, or rearranged the whole cell, and is left out. Where Cr has a partly filled d or f shell, its levels are less sure, since its starting structures and spins come from semilocal functionals, and a hybrid too can misplace such a shell. That near the valence-band top, and at so high a charge, (+2/+1) may not lie in the gap at all, given the error of the correction for the cell's size.", "HSE06 often makes so wide a gap too narrow, by a few tenths of an eV or, in the widest, by over 2 eV, so levels may lie further from one edge or both than is given, and one just inside the true gap may be missed.", "The functionals r²SCAN, HSE06 and DD-RSH-CAM agree that this defect can turn positive (a donor level) or negative (an acceptor level), but not on its charges: in r²SCAN and HSE06 it is stable at a charge of +2, +1, 0, −1 and −2; in DD-RSH-CAM at +1, −1 and −2. A level counts here however deep it is, and needn't dope the crystal. Of the levels that can be compared, (−1/−2) differs most: r²SCAN, HSE06 and DD-RSH-CAM put it 89%, 85% and 77% of the way up their gaps, and differ by 12% of the gap. These results aren't independent: each hybrid starts from r²SCAN's structures and spins and tries no other charge, and r²SCAN takes HSE06's band edges.", "Across a series of dopants on Zr's site in this crystal, r²SCAN, HSE06 and DD-RSH-CAM agree on the trend of the levels that all three give as values. Among 10 dopants, 11 pairs of those levels have the same charges and lie at least 5% of the gap apart in some functional, and all three put 11 of these pairs in the same order. That leaves out any level that one of them doesn't settle, on which they may agree less. On whether a dopant can turn positive, negative, both or neither anywhere in the gap, they agree for 6 of the 8 whose stable charges all three give.", "The remaining notes are on the crystal's structure and ground state.", "Another structure of this formula, one from the Materials Project in space group I4_1md, lies 15 meV per atom below the crystal."]}, "run_times": {"this_property": ["Our DFT code, r²SCAN single point (6 atoms, 128 k-points): 6 s on 4 vCPUs (AMD EPYC).", "Our DFT code, HSE06 single point (6 atoms, 64 k-points): 6 s on 16 vCPUs (AMD EPYC).", "Our DFT code, r²SCAN single point with band energies (6 atoms, 216 k-points, bands at 4 k-points): 4 s on 4 vCPUs (AMD EPYC).", "Our DFT code, r²SCAN DFPT Γ-point phonons, permittivity and Born charges with their ground state (6 atoms, 128 k-points, further k-points of its own for the field's response): 28 s on 4 vCPUs (AMD EPYC).", "pydefect, finite-size charge corrections, 33 runs: 2 to 4 s each on 4 vCPUs, summing to 79 s.", "Its runs, timed or not, include those on the perfect crystal, and the semilocal search for the defect's structures."]}}